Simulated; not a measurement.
{"formula": "C12H33F12N6NaO12Si2", "space_group": "P-1", "property": "band gap", "method": {"name": "HSE06, without phonons or spin–orbit coupling, but for the values that name the coupling", "program": "dft"}, "notes": ["Coordinates of k are in the reciprocal axes of the conventional cell."], "values": {"band_gap_eV": 6.24, "gap_type": "direct", "valence_top_at": "zone-boundary point k = (0, 0.5, 0)", "conduction_bottom_at": "zone-boundary point k = (0, 0.5, 0)", "least_direct_gap_eV": 6.24, "band_gap_with_spin_orbit_eV": 6.24}, "structure": {"cell": {"a": 5.467, "b": 10.868, "c": 11.7, "alpha": 107.8, "beta": 102.54, "gamma": 92.97}, "sites": [["Na", "1a", 0, 0, 0], ["Si", "2i", 0.3724, 0.9743, 0.7525], ["C", "2i", 0.0585, 0.7677, 0.2903], ["C", "2i", 0.044, 0.6761, 0.9622], ["C", "2i", 0.1464, 0.3999, 0.404], ["C", "2i", 0.1649, 0.2838, 0.6733], ["C", "2i", 0.2997, 0.5082, 0.3831], ["C", "2i", 0.32, 0.6595, 0.9729], ["O", "2i", 0.0388, 0.23, 0.0666], ["O", "2i", 0.0954, 0.4077, 0.0163], ["O", "2i", 0.2146, 0.2289, 0.575], ["O", "2i", 0.306, 0.6208, 0.4538], ["O", "2i", 0.2918, 0.39, 0.7572], ["O", "2i", 0.4047, 0.4731, 0.2935], ["N", "2i", 0.2213, 0.2708, 0.3472], ["N", "2i", 0.2393, 0.8541, 0.403], ["N", "2i", 0.4527, 0.7676, 0.9498], ["H", "1c", 0, 0.5, 0], ["H", "2i", 0.0081, 0.1769, 0.7713], ["H", "2i", 0.0549, 0.6022, 0.6345], ["H", "2i", 0.1518, 0.6881, 0.2436], ["H", "2i", 0.1276, 0.1995, 0.3681], ["H", "2i", 0.1444, 0.8942, 0.4698], ["H", "2i", 0.1745, 0.4154, 0.5023], ["H", "2i", 0.1859, 0.2474, 0.2529], ["H", "2i", 0.3332, 0.9278, 0.3848], ["H", "2i", 0.3368, 0.5673, 0.9059], ["H", "2i", 0.365, 0.7993, 0.4372], ["H", "2i", 0.3601, 0.2445, 0.0502], ["H", "2i", 0.4111, 0.272, 0.3812], ["H", "2i", 0.3707, 0.7773, 0.8652], ["H", "2i", 0.4094, 0.6579, 0.0652], ["H", "2i", 0.4316, 0.4352, 0.7266], ["H", "2i", 0.4528, 0.8543, 0.0167], ["F", "2i", 0.1142, 0.9684, 0.6416], ["F", "2i", 0.2, 0.0085, 0.8598], ["F", "2i", 0.3028, 0.8113, 0.7265], ["F", "2i", 0.3709, 0.025, 0.1331], ["F", "2i", 0.4557, 0.1339, 0.7824], ["F", "2i", 0.4534, 0.0615, 0.354]], "relaxed_in": "r²SCAN+rVV10", "starting_structure": "a measured one from the Crystallography Open Database"}, "ground_state": {"method": "r²SCAN+rVV10", "program": "dft", "energy_above_hull_meV_per_atom": 88, "band_gap_eV": 4.89, "magnetic_order": "none"}, "notes_on_the_results": {"notes": ["The valence bands are as high at Γ, to within 0.01 eV.", "Spin–orbit coupling doesn't change the gap in r²SCAN on this structure, and so is taken not to change HSE06's."], "on_the_method": {"known_error": "In our tests on 19 crystals other than halides to which it gave over 6 eV, HSE06 missed the measured gap, mostly an edge of absorption, by 0.65 eV on average, and was usually too narrow."}}, "run_times": {"this_property": ["HSE06 single point with band energies (78 atoms, 12 k-points, bands at 4 k-points): 38 s on 32 vCPUs (AMD EPYC).", "r²SCAN single point, 2 runs (78 atoms): 12 s (16 k-points) and 30 s (72 k-points) on 16 vCPUs (AMD EPYC).", "r²SCAN single point with band energies, 2 runs (78 atoms, 16 k-points): 24 s (bands at 31 k-points) and 41 s (bands at 82 k-points) on 16 vCPUs (AMD EPYC).", "r²SCAN+SOC single point with band energies (78 atoms, 16 k-points, with a search for the band edges over many further k-points): 44 s on 16 vCPUs (AMD EPYC).", "Together these used 61 vCPU-minutes.", "Of these, the runs added for a study of the band edges with spin–orbit coupling (methods run: r²SCAN, r²SCAN+SOC) used 40 vCPU-minutes.", "A calculation may also rest on runs that weren't added for it."]}}